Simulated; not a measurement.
{"title": "A matched pair for the selective deposition of HfO₂: Hf(MeCp)₂Me₂, with aniline as the inhibitor, on Cu(111) and on SiO₂", "precursor": "Hf(MeCp)₂Me₂ [dimethylbis(methylcyclopentadienyl)hafnium]", "inhibitor": "aniline", "co-reactant": "H₂O [water]", "series": ["Selective deposition: each precursor, after aniline, on two surfaces. The first is bare Cu(111), and the second is amorphous SiO₂ with 4.1 OH per nm²", "Selective deposition: Hf(MeCp)₂Me₂ [dimethylbis(methylcyclopentadienyl)hafnium], after each inhibitor, on two surfaces. The first is bare Cu(111), and the second is amorphous SiO₂ with 4.1 OH per nm²"], "method": "Plane-wave PAW DFT, on periodic slabs. Learned potentials quenched any glass and proposed the poses and paths, and r²SCAN+rVV10 refined the lowest, so it gives the structures, bond lengths and charges. The other functionals' energies are single points on those structures, with hybrids only where the slab has a gap. A lower pose or path may exist, and only a few sorts of first reaction were searched. On a layer those were up to three sorts at what is left of the surface, and one attack on the inhibitor.", "known_errors": "Such calculations failed our test of whether they predict a measured selectivity. A kinetic rule, which we fixed beforehand, turned their energies into a call of growth on one surface, on the other, or with no selectivity. It was right for 22 of 50 published cases (44%), where always saying “no selectivity” is right for 25. Of the 25 selective cases it got 6 and had 3 backwards, and it called 9 of the other 25 selective. Where all the functionals agreed it was right for 19 of 38. On 24 further cases it got 11, as does that same guess. This tests the slabs, the energies and that rule together, and says nothing of any one energy's accuracy. The simpler comparisons of rates that are given here weren't tested themselves, and neither they nor the methods' agreement should be read as a forecast of whether or where a film grows. Each surface is one small, ideal patch, which is taken to stay as it is. A rate is that of the most reactive site that was found, however scarce, so a face with few such sites can seem as reactive as one with many. Steps, grain boundaries, dirt, later reactions, the precursor's decomposition in the gas and the growth of nuclei are left out, so a ratio of first steps' rates isn't a film's selectivity. This method's transition states missed our check against measurements: r²SCAN+rVV10 put 18 of 19, mostly of small molecules on silicon and metals, lower against the gas than experiments do, and was off by 0.38 eV on average (76% of their mean size, or 3.7 decades in a rate at 250 °C), and rev-vdW-DF2 by 0.30 eV (59%). A second check judged r²SCAN+rVV10's mean errors by pass marks that we fixed beforehand. Its measurements are mostly of small molecules, and its desorptions mostly of weakly bound ones, near 200 K. The 55 free-energy barriers to desorption from metals were 22% off, mostly too high, which passes, but is no better than guessing one value for all (rev-vdW-DF2 was 30% off, mostly too low, and misses). Without Au and Ag r²SCAN+rVV10's error is 32%, which would miss. The 31 on bare oxides and graphite were 18% off, which passes (rev-vdW-DF2 was 29% off, and misses). The 20 prefactors of desorption were 1.5 decades off, mostly too high, which only just passes, but is no better than guessing one value for all. The 16 free-energy barriers to a first reaction on metals were 26% off, mostly too low, which misses (rev-vdW-DF2 was 26% off, mostly too low, and misses). The 14 free-energy barriers to a layer's decomposition on metals were 51% off, mostly too high, which misses, and is no better than guessing one value for all (rev-vdW-DF2 was 50% off, and misses). The worst was four times too high, in a perfect layer that left its fragments no free site, and 3 more layers gave no value. The 10 chances that a precursor reacts at a collision were 4.2 decades off, too high in 8, which misses, and is no better than guessing one value for all (rev-vdW-DF2 was 4.0 decades off, too high in 8, and misses). About half of those references are our estimates from the dose that saturates a face, whereas the calculation is for its best site. The 12 chances that H₂ or CH₄ reacts at a collision with a metal were 1.6 decades off, too high in 12, which passes (rev-vdW-DF2 was 1.0 decades off, too high in 10, and passes). The 43 full layers' densities were 27% off, which misses. On metals the outcome was right for 42 of 43 molecules that react on heating, and 18 of 27 that leave whole, which misses. Another 5 of its slowest cases hadn't ended. No rate was checked for a precursor of Mo, Ru or Hf, on a native oxide, or for any precursor on a layer. The SiO₂ slab isn't in its lowest form. The values here count from the slab as it was prepared, unless they say otherwise.", "definitions": "Energies are electronic ones, in eV, with no zero-point term. A binding energy, a top and a reaction energy count from the surface and the molecule apart, and are negative where they lie lower. A reaction's top is its highest saddle, or what stands in for one, and its products may lie higher still. Its barrier is that top above the whole molecule's bound state, as it's given. No barrier was searched between that state and the gas or a path's start, so the desorption barrier is taken as the binding's size. A reaction's values are those of the site where its path was followed, and its product may lie lower at another. A table of the fastest reaction's rates takes each method's own fastest at each temperature. But on a layer each reaction's way in from the gas was followed too, and gives the top where it's the harder step. A layer's loss counts from the intact layer, with any co-reactant apart. It's that of one of the better-held molecules, so a weaker one may go sooner, and the last ones later. A method that has no value for it is given r²SCAN+rVV10's in the fates. Those and the uptakes are a freshly dosed layer's, before any co-reactant. A star marks what is bound to the surface, and ·H a molecule or ligand that has taken up a hydrogen.", "rates": {"about": "Rates are by transition-state theory, from each named method's energies on r²SCAN+rVV10's structures, with a value for each temperature. The spread is the range of the methods' logarithms. rev-vdW-DF2 and optB88-vdW are close kin, so their agreement shows little. Gases are ideal, with their translation, rigid rotation, symmetry number and spin. Calculated vibrations are r²SCAN+rVV10's harmonic ones, of the whole molecule and of the surface's light atoms that it engages. A small imaginary one counts as real, and any under 50 cm⁻¹ is raised to that. Estimated vibrations come from a rule of ours, which turns a gas's rigid motions into soft vibrations and is fitted to calculated ones, so their prefactors are only typical ones. On 919 calculated states, most of them outside that fit, it misses the free energy's thermal part by 12% on average (about 13-fold in a rate at 280 °C), and by far more with bulky ligands, so it's shifted to match a like calculated state where there is one. For a bulky precursor that is bonded or reacting on an insulator's layer, that shift instead comes from fits of ours to how tightly its structure is held, made on about 4,000 calculated states. With each face left out in turn, they miss those states' thermal part by 5% on average (about threefold in a rate at 250 °C). They're less sure in the most crowded states, and at a top that is no saddle. On a conductor's layer the same fits are used, and are less sure, since they were made on insulators. They're corrected there by half of their mean miss on the clean face, for that precursor or else for others. Every site is taken to cover 0.2 nm², to match the calculated one, to ignore its neighbours and to trap each molecule that strikes it while it's empty. Desorption follows from that by detailed balance. “At once” marks a constant over kT/h, about 10¹³ s⁻¹, where this theory fails and no spread is given. A reaction's rate is how fast an unreacted site is converted for good, if that were its only reaction. A product can fall back until its by-product leaves, or until a further step uses it up, which is assumed to take a second. Only the time that a site spends unreacted is counted, so a rate can exceed that step's. A layer's group that leaves as a molecule counts as lost only once it's in the gas. An H atom that splits off an arriving molecule on a metal is assumed not to return. The rate includes the wait for a molecule, so it can't exceed the collisions, and methods that all reach that limit may still differ on the barrier. Tunnelling, other conformers and a weakly bound molecule's free gliding are left out, so the spread isn't the whole error. These are single steps on an ideal face, and not rates of growth.", "celsius": [150, 250, 350], "pressures_Pa": {"precursor": 10, "inhibitor": 100, "co-reactant": 100}}, "surfaces": {"Cu(111)": {"is": "bare Cu(111)", "work_function_eV": {"r²SCAN+rVV10": 4.94}}, "SiO₂": {"is": "amorphous SiO₂ with 4.1 OH per nm²", "note": "This is one patch of 1.5 nm² of one glass, whose sites differ from each other and from other patches'. It has strained small rings, and hollows about 5 Å deep.", "slab's_band_edges_from_the_vacuum_eV": {"r²SCAN+rVV10": {"highest_filled": -8.15, "lowest_empty": -1.93}, "HSE06-D3(BJ)": {"highest_filled": -9.09, "lowest_empty": -1.75}}}}, "precursor_on_the_clean_surfaces": {"Cu(111)": {"cell": "1.48 nm², 108 atoms before the gas, 3×3 k-points and 510 eV", "whole_molecule": {"shortest_distances_Å": {"its H to the face's Cu": 2.05}, "bader_charge_of_the_bound_molecule_e": 0.04, "binding_energy_eV": {"r²SCAN+rVV10": -1.14, "rev-vdW-DF2": -0.84, "optB88-vdW": -1.02, "spread": "0.30 eV (26%)"}, "vibrations": "calculated", "desorption": {"log10_prefactor_per_second_at_250_C": 17.0, "log10_rate_constant_per_second": {"r²SCAN+rVV10": [4.0, 6.5, 8.2], "rev-vdW-DF2": [7.6, 9.4, 10.6], "optB88-vdW": [5.4, 7.7, 9.1], "spread": [3.6, 2.9, 2.4]}}}, "fastest_reaction_by_r²SCAN+rVV10_at_250_C": {"equation": "Hf(MeCp)₂Me₂ → C₁₄H₁₉Hf* + H*, by C–H scission", "doubts": ["Some of these results are doubtful; see the notes after them."], "sort": "scission of one of its C–H bonds", "lengths_at_its_top_Å": {"C–H, parting": 1.65}, "bader_charge_of_the_gas's_atoms_at_its_end_e": -0.73, "reaction_energy_eV": {"r²SCAN+rVV10": -0.95, "rev-vdW-DF2": -0.36, "optB88-vdW": -0.43, "spread": "0.59 eV (62%)"}, "vibrations": "calculated", "log10_prefactor_per_second_at_250_C": 12.7, "notes_on_the_results": {"doubts": ["By r²SCAN+rVV10 at 250 °C its H could return within a second, so its rate holds only if that H is carried off.", "Its reaction energy is that of a lower form of the product, to which no way was calculated."]}}, "other_reactions": [{"equation": "Hf(MeCp)₂Me₂ → Hf(MeCp)₂Me* + Me*", "r²SCAN+rVV10": {"reaction_energy_eV": -1.13}, "notes_on_the_results": {"doubts": ["At 250 °C its product mostly falls back."]}}, {"equation": "Hf(MeCp)₂Me₂ → Hf(MeCp)Me₂* + MeCp*", "doubts": ["Some of these results are doubtful; see the notes after them."], "r²SCAN+rVV10": {"reaction_energy_eV": -1.25}, "notes_on_the_results": {"doubts": ["Its saddle is very loose, or another motion's.", "Its reaction energy is that of a lower form of the product, to which no way was calculated."]}}]}}, "inhibitor_on_the_clean_surfaces": {"Cu(111)": {"cell": "0.88 nm², 64 atoms before the gas, 4×4 k-points and 510 eV", "whole_molecule": {"shortest_distances_Å": {"its N to the face's Cu": 2.21}, "bader_charge_of_the_bound_molecule_e": 0.06, "binding_energy_eV": {"r²SCAN+rVV10": -1.18, "rev-vdW-DF2": -0.86, "optB88-vdW": -0.96, "spread": "0.32 eV (27%)"}, "vibrations": "calculated", "desorption": {"log10_prefactor_per_second_at_250_C": 17.2, "log10_rate_constant_per_second": {"r²SCAN+rVV10": [4.3, 6.8, 8.4], "rev-vdW-DF2": [8.1, 9.8, 11.0], "optB88-vdW": [6.9, 8.9, 10.2], "spread": [3.8, 3.0, 2.6]}}}, "fastest_reaction_by_r²SCAN+rVV10_at_250_C": {"equation": "aniline → NHPh* + H*, by N–H scission", "doubts": ["Some of these results are doubtful; see the notes after them."], "sort": "scission of its N–H bond", "lengths_at_its_top_Å": {"N–H, parting": 1.62}, "bader_charge_of_the_gas's_atoms_at_its_end_e": -0.78, "barrier_eV": {"r²SCAN+rVV10": 1.25, "rev-vdW-DF2": 1.4, "optB88-vdW": 1.56, "spread": "0.31 eV (25%)"}, "reaction_energy_eV": {"r²SCAN+rVV10": -0.78, "rev-vdW-DF2": -0.26, "optB88-vdW": -0.29, "spread": "0.52 eV (67%)"}, "vibrations": "calculated", "log10_prefactor_per_second_at_250_C": 12.5, "notes_on_the_results": {"doubts": ["By r²SCAN+rVV10 at 250 °C its H could return within a second, so its rate holds only if that H is carried off.", "Its reaction energy is that of a lower form of the product, to which no way was calculated."]}}, "log10_rate_of_the_fastest_reaction_per_site_per_second": {"r²SCAN+rVV10": [0.6, 1.4, 1.3], "rev-vdW-DF2": [-3.9, -3.1, -2.5], "optB88-vdW": [-4.7, -3.7, -3.0], "spread": [5.3, 5.1, 4.3]}, "other_reactions": [{"equation": "aniline → C₆H₆N* + H*, by C–H scission", "r²SCAN+rVV10": {"reaction_energy_eV": -0.48}}]}, "SiO₂": {"cell": "1.45 nm², 101 atoms before the gas, 1×1 k-points and 540 eV", "whole_molecule": {"shortest_distances_Å": {"its N to the face's H": 1.73}, "bader_charge_of_the_bound_molecule_e": 0.11, "binding_energy_eV": {"r²SCAN+rVV10": -1.13, "rev-vdW-DF2": -1.03, "optB88-vdW": -1.3, "HSE06-D3(BJ)": -1.16, "ωB97M-V": -1.17, "spread": "0.27 eV (24%)"}, "vibrations": "calculated", "desorption": {"log10_prefactor_per_second_at_250_C": 17.4, "log10_rate_constant_per_second": {"r²SCAN+rVV10": [5.1, 7.5, 9.0], "rev-vdW-DF2": [6.3, 8.5, 9.9], "optB88-vdW": [3.1, 5.8, 7.7], "HSE06-D3(BJ)": [4.7, 7.2, 8.8], "ωB97M-V": [4.7, 7.1, 8.7], "spread": [3.2, 2.7, 2.2]}}}, "fastest_reaction_by_r²SCAN+rVV10_at_250_C": {"equation": "OH* + aniline → NHPh* + H₂O", "doubts": ["Some of these results are doubtful; see the notes after them."], "sort": "condensation of its N–H with the face's O–H group", "lengths_at_its_top_Å": {"N–H, parting": 1.34, "O–H, parting": 1.34, "Si–N, forming": 1.85, "H–O, forming": 1.18}, "barrier_eV": {"r²SCAN+rVV10": 1.66, "rev-vdW-DF2": 1.54, "optB88-vdW": 1.68, "HSE06-D3(BJ)": 1.67, "ωB97M-V": 1.8, "spread": "0.26 eV (16%)"}, "desorption_barrier_of_the_by_product_eV": {"r²SCAN+rVV10": 0.5, "rev-vdW-DF2": 0.38, "optB88-vdW": 0.46, "HSE06-D3(BJ)": 0.39, "ωB97M-V": 0.47, "spread": "0.12 eV (24%)"}, "vibrations": "calculated", "log10_prefactor_per_second_at_250_C": 11.8, "notes_on_the_results": {"doubts": ["An approximate top stands in for its transition state, so its rate is rough.", "Its top is a saddle that a separate search of ours found, and wasn't converged again here."]}}, "log10_rate_of_the_fastest_reaction_per_site_per_second": {"r²SCAN+rVV10": [-6.4, -4.9, -4.1], "rev-vdW-DF2": [-5.8, -4.7, -4.0], "optB88-vdW": [-6.5, -3.6, -3.0], "HSE06-D3(BJ)": [-6.5, -4.7, -4.0], "ωB97M-V": [-8.1, -5.9, -5.0], "spread": [2.3, 2.3, 2.0]}, "other_reactions": [{"equation": "aniline → NHPh* + H*, by N–H scission, opening one of the face's Si–O bonds", "r²SCAN+rVV10": {"reaction_energy_eV": -0.46}, "notes_on_the_results": {"doubts": ["At 250 °C its product mostly falls back."]}}]}}, "inhibitor_layers": {"Cu(111)": {"form": "a layer of C₆H₆N from aniline, held by N–Cu bonds (aniline → C₆H₆N* + ½ H₂)", "height_Å": 6.4, "bonds_to_the_face": {"N–Cu": {"for_each_molecule": 2.0, "mean_Å": 2.04}}, "share_of_the_face_hidden_from_above": 1.0, "widest_opening_from_above_Å": 0.1, "widest_opening_with_one_missing_Å": 1.8, "energy_of_adding_the_first_eV": {"r²SCAN+rVV10": -0.46, "rev-vdW-DF2": -0.1, "optB88-vdW": -0.18, "spread": "0.36 eV (78%)"}, "loss_by_H₂O": {"equation": "C₆H₆N* + H₂O → aniline + OH*", "doubts": ["Some of these results are doubtful; see the notes after them."], "top_eV": {"r²SCAN+rVV10": 0.11, "rev-vdW-DF2": 0.24, "optB88-vdW": 0.2, "spread": "0.13 eV (118%)"}, "reaction_energy_with_the_by_product_in_the_gas_eV": {"r²SCAN+rVV10": 0.24, "rev-vdW-DF2": 0.18, "optB88-vdW": 0.34, "spread": "0.16 eV (67%)"}, "the_same_with_the_product_settled_to_a_lower_form_which_the_rates_do_not_use_eV": {"r²SCAN+rVV10": 0.1, "rev-vdW-DF2": 0.03, "optB88-vdW": 0.17, "spread": "0.14 eV (140%)"}, "vibrations": "calculated", "log10_rate_per_molecule_per_second": {"r²SCAN+rVV10": [0.7, 0.9, 1.0], "rev-vdW-DF2": [-0.9, -0.4, 0.0], "optB88-vdW": [-0.5, 0.0, 0.3], "spread": [1.6, 1.3, 1.0]}, "notes_on_the_results": {"doubts": ["The layer is crowded, in that its weakest molecule gains 0.6 eV less than a lone one in r²SCAN+rVV10. Any one molecule's loss can relieve that, so a fast loss may only thin the layer."]}}, "notes_on_the_results": {"doubts": ["At 200 °C, with the inhibitor at 100 Pa and what it gives off at 0.1 Pa, this layer's free energy is about 1.2 eV a cell above that of the clean face, by r²SCAN+rVV10 and a lone molecule's thermal terms. So it would fill only with more of the inhibitor, or less of that gas."]}}, "SiO₂": {"form": "a layer of C₆H₆N from aniline, held by N–Si bonds, in place of some of the face's OH (aniline + OH* → C₆H₆N* + H₂O)", "molecules_in_the_cell": 5, "molecules_per_nm2": 3.4, "height_Å": 3.9, "bonds_to_the_face": {"N–Si": {"mean_Å": 1.7}}, "hydrogen_bonds": {"the face's O–H to its N": {"for_each_molecule": 0.2, "mean_Å": 1.78}, "its N–H to the face's O": {"for_each_molecule": 0.2, "mean_Å": 2.17}}, "share_of_the_face_hidden_from_above": 0.81, "widest_opening_from_above_Å": 3.2, "widest_opening_with_one_missing_Å": 4.3, "energy_of_adding_the_first_eV": {"r²SCAN+rVV10": 0.11, "rev-vdW-DF2": 0.12, "optB88-vdW": -0.07, "HSE06-D3(BJ)": -0.05, "ωB97M-V": 0.0, "spread": "0.19 eV (173%)"}, "notes_on_the_results": {"doubts": ["By r²SCAN+rVV10 this form wouldn't be taken up in 100 s at 100 Pa and then stay for a second, between 100 and 300 °C, so the layer may not form.", "At 200 °C, with the inhibitor at 100 Pa and what it gives off at 0.1 Pa, this layer's free energy is about 0.4 eV a cell above that of a layer of 1 molecule, by r²SCAN+rVV10 and a lone molecule's thermal terms. So it would fill only with more of the inhibitor, or less of that gas."]}}}, "precursor_on_a_full_layer": {"Cu(111)": {"note": "These take the layer as given, though r²SCAN+rVV10 doesn't show it to stay at 350 °C.", "cell": "1.48 nm², with 212 atoms in the slab and its layer, 2×2 k-points and a cutoff of 510 eV", "not_searched": ["The clean face's reaction Hf(MeCp)₂Me₂ → Hf(MeCp)Me₂* + MeCp* wasn't searched here.", "The products of scission of one of its C–H bonds didn't keep their bonds as DFT relaxed them."], "whole_molecule": {"shortest_distances_Å": {"its C to an inhibitor's H": 2.64}, "height_of_its_Hf_above_the_undisturbed_layer's_highest_heavy_atom_Å": 4.6, "bader_charge_of_the_bound_molecule_e": -0.01, "binding_energy_eV": {"r²SCAN+rVV10": -0.52, "rev-vdW-DF2": -0.46, "optB88-vdW": -0.69, "spread": "0.23 eV (44%)"}, "vibrations": "estimated", "desorption": {"log10_rate_constant_per_second": {"r²SCAN+rVV10": ["at once", "at once", "at once"], "rev-vdW-DF2": ["at once", "at once", "at once"], "optB88-vdW": [11.5, 12.8, "at once"]}}}, "log10_rate_of_the_fastest_reaction_per_site_per_second": {"r²SCAN+rVV10": [-22.0, -18.1, -15.4], "rev-vdW-DF2": [-16.0, -13.2, -11.3], "optB88-vdW": [-12.5, -10.4, -8.9], "spread": [9.5, 7.7, 6.5]}}, "SiO₂": "It wasn't calculated, since this layer isn't shown to stay at any of these temperatures, by any of the methods."}, "precursor_on_a_layer_with_one_molecule_missing": {"Cu(111)": {"note": "These take the layer as given, though r²SCAN+rVV10 doesn't show it to stay at 350 °C.", "cell": "1.48 nm², with 199 atoms in the slab and its layer, 2×2 k-points and a cutoff of 510 eV", "not_searched": ["The clean face's reaction Hf(MeCp)₂Me₂ → Hf(MeCp)Me₂* + MeCp* wasn't searched here.", "The products of scission of its Hf–Me bond didn't keep their bonds as DFT relaxed them.", "The products of scission of one of its C–H bonds didn't keep their bonds as DFT relaxed them."], "whole_molecule": {"shortest_distances_Å": {"its Hf to an inhibitor's H": 3.33}, "height_of_its_Hf_above_the_undisturbed_layer's_highest_heavy_atom_Å": 3.7, "bader_charge_of_the_bound_molecule_e": 0.0, "binding_energy_eV": {"r²SCAN+rVV10": -0.69, "rev-vdW-DF2": -0.61, "optB88-vdW": -0.88, "spread": "0.27 eV (39%)"}, "vibrations": "estimated", "desorption": {"log10_prefactor_per_second_at_250_C": 18.4, "log10_rate_constant_per_second": {"r²SCAN+rVV10": [11.5, 12.8, "at once"], "rev-vdW-DF2": [12.4, "at once", "at once"], "optB88-vdW": [9.2, 11.0, 12.2], "spread": [3.2, null, null]}}}, "fastest_reaction_by_r²SCAN+rVV10_at_250_C": {"equation": "[C₆H₆N]* + Hf(MeCp)₂Me₂ → Me* + [C₆H₆N]Hf(MeCp)₂Me, where the inhibitor's group is in square brackets", "doubts": ["Its way in between the inhibitors wasn't followed all the way from the gas, and may have a higher point.", "Some of these results are doubtful; see the notes after them."], "sort": "an attack at the N that anchors the inhibitor, with a ligand going to the face's Cu", "lengths_at_its_top_Å": {"Hf–C, parting": 3.21, "Hf–N, forming": 3.26}, "vibrations": "estimated", "log10_prefactor_per_second_at_250_C": 13.1, "notes_on_the_results": {"doubts": ["The precursor reacts much more slowly here than on the full layer. That layer's easiest path was tried here too, less the missing molecule, and did worse than there. A real gap has full layer around it, so this doesn't show that it blocks better.", "Its saddle wasn't followed down to the reactants and the products.", "The surface without what leaves was built afresh from the undisturbed layer, which gave a lower form than the search's own. No path to that form was searched.", "The search drew one of the face's own Cu atoms 7.9 Å up, and the energies include that. No barrier to that was calculated.", "The search drew one of the face's own Cu atoms 8.4 Å up in the products, and the energies include that. No barrier to that was calculated."]}}, "log10_rate_of_the_fastest_reaction_per_site_per_second": {"r²SCAN+rVV10": [-26.2, -21.5, -18.3], "rev-vdW-DF2": [-20.0, -16.5, -14.0], "optB88-vdW": [-16.7, -13.8, -11.8], "spread": [9.5, 7.7, 6.5]}}, "SiO₂": "It wasn't calculated, since this layer isn't shown to stay at any of these temperatures, by any of the methods."}, "comparison": {"about": "These are calculated steps on ideal slabs, and no forecast of whether or where a film grows, even where the methods agree. A rule that we built on such steps called 22 of 50 published cases of selective deposition rightly (44%), where always saying “no selectivity” gets 25. What follows comes from the same states as the rates above. The precursor's uptake is how often an empty site gains it for at least a second. Where the bound molecule stays that long, every collision is assumed to count, less any that a calculated saddle before that state turns back. Otherwise it's the collisions times the chance of its likeliest reaction that leaves its central atom there. It has a range where a product can fall back or carry that atom off, or where the whole molecule, if it ignored its neighbours, would fill most sites but leaves within a second, as the further step that uses that state up takes a second or no time. Where r²SCAN+rVV10 has a by-product leave within that second, its calculated exit is the further step, and gives no range. By our own criterion the inhibitor stays where a lone molecule takes the layer's form within 100 s at 100 Pa, and then can't return to the gas within a second. A form that loses an H to a metal, or an acidic one to a bare metallic nitride's N or a metal's adsorbed O (whose hop to the metal is assumed), stays instead unless it's over 0.2 eV uphill in free energy, with that H adsorbed or gone as H₂ at 0.1 Pa, and always where we lack the H's energy. The layer is then taken to be complete, unless heat removes one of its molecules, or takes one over the top of a scission on a metal (other than a β hydrogen's), within a second, which may only thin it, and the precursor then has no rate. Nor has it where a form that wouldn't last crosses such a top, or loses one of two fragments other than H, sooner than it returns to the gas. Otherwise, where no form stays the surface is taken to be clean, though a few molecules may still break there, and where only another form does, whose layer wasn't calculated, the precursor has no rate. A layer is full by our own cut-off on what a further molecule gains, and a missing molecule's site is as it was before the inhibitor came. Further bonds, cross-links and reactions of a molecule's leftover ligands are left out, and only a few sorts of loss were searched. A form that has given off a by-product is assumed not to return, though on a hydroxylated oxide it might, by taking a neighbouring OH's proton.", "the_inhibitor's_fate": {"Cu(111)": {"note": "These leave out its decomposition, which has no calculated rate.", "r²SCAN+rVV10": ["stays but may not fill its layer", "stays only if its by-product can't return", "doesn't stay"], "rev-vdW-DF2": ["doesn't stay", "doesn't stay", "doesn't stay"], "optB88-vdW": ["doesn't stay", "doesn't stay", "doesn't stay"]}, "SiO₂": {"r²SCAN+rVV10": ["reacts too slowly to stay", "reacts too slowly to stay", "reacts too slowly to stay"], "rev-vdW-DF2": ["reacts too slowly to stay", "reacts too slowly to stay", "reacts too slowly to stay"], "optB88-vdW": ["reacts too slowly to stay", "reacts too slowly to stay", "reacts too slowly to stay"], "HSE06-D3(BJ)": ["reacts too slowly to stay", "reacts too slowly to stay", "reacts too slowly to stay"], "ωB97M-V": ["reacts too slowly to stay", "reacts too slowly to stay", "reacts too slowly to stay"]}}, "log10_of_the_precursor's_uptake_on_Cu(111)_over_that_on_SiO₂": {"without the inhibitor": {"r²SCAN+rVV10": ["-3.9 to 0.7", "-2.9 to -0.4", "-2.1 to -0.4"], "rev-vdW-DF2": ["-8.3 to -5.1", "-6.4 to -4.2", "-5.0 to -3.5"], "optB88-vdW": ["-9.1 to -5.6", "-8.1 to -5.7", "-7.1 to -5.3"], "spread": [6.3, 5.3, 5.0]}}, "at_250_C": {"the inhibitor": "By r²SCAN+rVV10, on Cu(111) the inhibitor stays only if its by-product can't return, and on SiO₂ it reacts too slowly to stay. On Cu(111) the layer's form lasts only if the H that it loses is carried off. On Cu(111) H₂O removes a better-held molecule of the layer in about 10^-1 s (C₆H₆N* + H₂O → aniline + OH*, +0.2 eV), which may only thin it, as it's crowded. What that leaves can differ from the calculated gap. On Cu(111) the full layer's free energy is about 1.7 eV a cell above that of the clean face, with its by-product at 0.1 Pa, so it may not fill. On Cu(111) no rate is given for the layer's loss by heat. On SiO₂ the inhibitor would react in about 10^4.9 s, so a longer dose or a slightly lower barrier would leave some of it. On SiO₂ the inhibitor's own barrier is rough, as its top is no saddle. By rev-vdW-DF2 and optB88-vdW, on Cu(111) it doesn't stay.", "without the inhibitor": "By r²SCAN+rVV10, on Cu(111) the precursor is taken up by reacting (Hf(MeCp)₂Me₂ → C₁₄H₁₉Hf* + H*, by C–H scission), at about 10^0 s⁻¹, or at about 10^2 s⁻¹ if the product of another path (Hf(MeCp)₂Me₂ → Hf(MeCp)₂Me* + Me*), which can fall back, is used up at once. On Cu(111) that holds only if the H that it loses doesn't return. On SiO₂ the precursor is taken up by reacting (O–H* + Hf(MeCp)₂Me₂ → O–Hf(MeCp)₂Me* + CH₄), at about 10^2 s⁻¹. Its calculated uptake is left undecided between the two by r²SCAN+rVV10, but at least tenfold faster on SiO₂ by rev-vdW-DF2 and optB88-vdW."}}, "run_times": {"about": "Measured hours of all the calculations that this pair draws on, most of which other records share. A card is a GPU.", "programs": ["dft", "dft", "PET-MAD-S 1.6.0", "dft-python", "simple-dftd3 1.7"], "r²SCAN+rVV10": {"core_hours": 3573.04, "card_hours": 0.21}, "rev-vdW-DF2": {"core_hours": 367.33}, "optB88-vdW": {"core_hours": 371.05}, "HSE06-D3(BJ)": {"core_hours": 3.99, "card_hours": 0.14}, "ωB97M-V": {"core_hours": 12.46, "card_hours": 0.28}, "searches, and other runs": {"core_hours": 1028.07, "card_hours": 0.29}}}